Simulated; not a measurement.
{"material": "Rh₂Si on BAs(001)", "family": "semiconductors under one contact", "design": {"semiconductor": "BAs", "face": "(001)", "contact": "Rh2Si"}, "name": "Rh₂Si on BAs(001)", "semiconductor": "BAs", "semiconductor_face": "(001)", "contact": "Rh2Si", "contact_structure": "Co₂Si type", "contact_space_group": "Pnma", "spin": "none, so any magnetic order is left out", "terminating_element": null, "segregated_element": null, "method": "Periodic cells of alternating semiconductor and contact, each with two interfaces and its own orientation of the contact, which takes the strain. The learned potential PET-MAD chose each cell's endings and arrangement. Our DFT code then relaxed all but the semiconductor's middle in r²SCAN (PAW, 480 eV). A barrier joins r²SCAN's Fermi level to the bulk's HSE06 band edges through the electrostatic potential in that middle, with spin–orbit coupling in the valence edge. It and the interface energy are means of the cell's two interfaces. The interface energy is against the bulk semiconductor and the strained contact, whose strain energy is the learned potential's, at the chemical potentials given, which are in the middle of any range that is left free, and against the pure element for any added atoms. That with no reservoir has each cell at the potentials that favour it least, of those that the two crystals allow. A relaxation has settled once its forces are under 0.12 eV/Å and the next step promises under 0.03 eV, or once they are under 0.35 eV/Å and two steps have gained under 0.03 eV.", "check_against_measurements": {"summary": "The calculated electron barriers were compared with 84 published values, for cleanly laid metals and a few silicides on 16 semiconductors, and their difference between two semiconductors under one contact was 0.42 eV off (root mean square), or 0.38 eV without two partly finished cases. Diamond, SiC, GaN and ZnO were then set aside, as their barriers had been 0.6 to 1.2 eV off in separate checks of changing the contact, and on the other eleven it was 0.30 eV off, against 0.58 eV for predicting none, with barriers that were 0.16 eV too low on average, and nearly 0.4 eV on ZnS, ZnTe and CdTe. The difference between two contacts on one III–V crystal was worse than predicting none, and so was that between two nitrides or other such compounds on Si or Ge. On Ge, counting a later comparison, six of the seven contacts that were calculated under 0.35 eV measure 0.49 to 0.60. The ordered alloys, InAs, GaSb, AlSb, AlP, BP, BAs, BeTe, CdSe, the polar faces of CdS, compound contacts on any of these but Si and Ge, hole barriers, interface energies and the effect of changing the face are unchecked.", "properties": {"electron barrier": {"bar": "missed, with an error in a change of 0.42 eV, against a bar of 0.40 and 1.50 for predicting no change, once two partly finished cases are counted", "least_change_taken_as_resolved": "0.45 eV"}}, "failed": {"a barrier's change between two contacts on one III–V crystal": "an error in a change of 0.22 eV, against a bar of 0.40 and 0.17 for predicting no change", "a barrier's change between two nitrides or other such compounds on Si or Ge": "an error in a change of 0.36 eV, against a bar of 0.40 and 0.26 for predicting no change"}}, "notes": ["arsenic's chemical potential is against its layers as r²SCAN relaxed them, which lie much further apart than in grey arsenic", "every interface is clean and at 0 K; the search lets the outer 3 to 4 Å of each crystal mix, which for a reactive metal can take up most or all of the contact, as that may be only 11 Å thick", "the search is short and can miss the lowest arrangement, and the barriers have no image lowering or band bending", "the k-mesh is shifted to leave out the zone's centre, so states at a band's very edge aren't sampled; a negative barrier means that the Fermi level lies in the band, and its size is rough", "VASP supplied the band edges' small steps from the k-mesh to the true extrema, and the spin–orbit shift"], "caution": "Some of these results are doubtful; see the notes after them.", "electron_barrier_eV": 1.52, "hole_barrier_eV": 0.24, "hse06_band_gap_eV": 1.76, "interface_energy_J_per_m2": 0.98, "interface_energy_with_no_reservoir_J_per_m2": 1.19, "values_are": "means over the cells", "cells_without_a_result": 0, "barrier_standard_error_eV": 0.08, "barrier_standard_error_is": "from the 0.14 eV by which such a contact's cells usually scatter", "chemical_potentials_against_the_elements_eV": {"B": -0.1, "As": -0.1, "Rh": -0.56, "Si": -1.12}, "cells": [{"contact_face": "(100)", "contact_strains_percent": [2.8, -3.5], "area_angstrom2": 57.3, "formula": "As45B41Rh35Si16", "electron_barrier_eV": 1.58, "hole_barrier_eV": 0.18, "interface_energy_J_per_m2": 1.04, "k_mesh": [4, 4, 1], "largest_force_eV_per_angstrom": 0.088, "relaxation_settled": true, "thickest_mixed_layer_angstrom": 0.7, "contact_atoms": 51, "contact_atoms_over_3.6_angstrom_from_the_semiconductors": 31, "structure_from_the_learned_potential": {"lattice_angstrom": [[3.384, 6.769, 0.0], [-6.769, 3.384, 0.0], [2.161, -1.142, 33.693]], "species": ["Rh", "Rh", "Rh", "Rh", "Rh", "Rh", "Si", "Si", "Si", "Si", "Rh", "Rh", "Rh", "Rh", "Rh", "Rh", "As", "As", "As", "As", "As", "B", "B", "B", "B", "B", "As", "As", "As", "As", "As", "B", "B", "B", "B", "B", "As", "As", "As", "As", "As", "B", "B", "B", "B", "B", "As", "As", "As", "As", "As", "B", "B", "B", "B", "B", "As", "As", "As", "As", "As", "B", "B", "B", "B", "B", "As", "As", "As", "As", "As", "B", "B", "B", "B", "B", "As", "As", "As", "As", "As", "B", "B", "B", "B", "B", "As", "As", "As", "As", "As", "B", "B", "B", "B", "B", "As", "As", "As", "As", "As", "Rh", "Rh", "Rh", "Rh", "Rh", "B", "Si", "Si", "Si", "Si", "Rh", "Rh", "Rh", "Rh", "Rh", "Rh", "Rh", "Rh", "Si", "Si", "Si", "Si", "Rh", "Rh", "Rh", "Rh", "Rh", "Rh", "Rh", "Rh", "Si", "Si", "Si", "Si", "Rh", "Rh"], "cartesian_positions_angstrom": [[-3.564, 6.424, -13.722], [0.072, 5.002, -13.323], [2.707, 6.237, -13.326], [-0.519, 8.044, -13.212], [-2.439, 4.022, -12.851], [0.702, 2.151, -12.817], [-5.076, 3.436, -12.159], [-1.64, 6.095, -12.096], [-1.663, 1.782, -12.062], [1.808, 4.233, -11.984], [-2.722, 8.046, -11.315], [-3.858, 5.561, -11.174], [0.208, 6.77, -10.773], [-0.246, 3.61, -10.776], [-0.189, 0.416, -10.74], [-3.357, 2.894, -10.686], [-3.377, 8.678, -9.08], [-3.37, 4.839, -9.0], [0.008, 5.14, -8.968], [-0.004, 1.912, -8.95], [-0.003, 8.257, -8.853], [1.726, 5.081, -7.828], [-5.057, 5.076, -7.798], [-1.702, 5.08, -7.793], [-1.744, 8.459, -7.782], [-1.672, 1.702, -7.726], [-5.035, 6.776, -6.609], [-5.087, 3.387, -6.587], [-1.746, 6.768, -6.588], [1.728, 6.759, -6.577], [-1.698, 3.4, -6.564], [-0.008, 6.768, -5.411], [-3.392, 3.395, -5.379], [-3.391, 6.768, -5.363], [-6.762, 3.376, -5.366], [0.018, 3.388, -5.402], [-3.385, 1.691, -4.197], [-3.39, 5.078, -4.179], [-3.382, 8.46, -4.176], [0.005, 1.698, -4.192], [0.002, 5.079, -4.198], [1.692, 5.077, -2.992], [-1.692, 1.692, -2.992], [-1.692, 5.077, -2.992], [-1.692, 8.461, -2.992], [-5.077, 5.077, -2.992], [1.692, 6.769, -1.795], [-1.692, 3.384, -1.795], [-1.692, 6.769, -1.795], [-5.077, 3.384, -1.795], [1.692, 3.384, -1.795], [-3.384, 6.769, -0.598], [-6.769, 3.384, -0.598], [0.0, 3.384, -0.598], [0.0, 6.769, -0.598], [-3.384, 3.384, -0.598], [-3.384, 8.461, 0.598], [0.0, 1.692, 0.598], [0.0, 5.077, 0.598], [-3.384, 1.692, 0.598], [-3.384, 5.077, 0.598], [-1.692, 5.077, 1.795], [-1.692, 8.461, 1.795], [-5.077, 5.077, 1.795], [1.692, 5.077, 1.795], [-1.692, 1.692, 1.795], [-1.692, 6.769, 2.992], [-5.077, 3.384, 2.992], [-5.077, 6.769, 2.992], [1.692, 6.769, 2.992], [-1.692, 3.384, 2.992], [0.001, 3.383, 4.193], [-0.002, 6.766, 4.184], [-3.384, 3.384, 4.185], [-3.387, 6.766, 4.19], [-3.385, 10.154, 4.184], [-0.003, 5.081, 5.39], [-3.384, 1.689, 5.374], [-3.391, 5.072, 5.388], [-3.387, 8.465, 5.379], [0.008, 1.686, 5.387], [-1.691, 1.678, 6.562], [-1.692, 8.472, 6.563], [-1.703, 5.086, 6.584], [1.693, 5.073, 6.586], [-5.074, 5.057, 6.607], [-1.702, 3.368, 7.746], [-1.71, 6.809, 7.768], [-5.072, 6.762, 7.783], [1.701, 6.77, 7.781], [-5.076, 3.35, 7.819], [-0.025, 3.352, 8.928], [-0.014, 6.798, 8.932], [-3.352, 3.35, 8.991], [-3.388, 6.804, 8.997], [-3.395, 10.115, 9.026], [-0.089, 5.078, 10.038], [-3.289, 5.084, 10.114], [0.053, 1.681, 10.17], [-3.301, 1.66, 10.222], [-3.503, 8.452, 10.328], [-4.922, 5.58, 11.813], [-1.595, 5.057, 11.926], [-1.531, 1.185, 11.926], [-1.625, 8.596, 11.982], [1.219, 5.06, 12.019], [-4.499, 3.67, 12.525], [-0.27, 6.908, 12.92], [-0.302, 3.095, 12.943], [-3.705, 8.788, 13.394], [-3.364, 5.202, 13.519], [-2.853, 2.819, 13.508], [-6.166, 4.095, 13.731], [-4.805, 6.914, 14.331], [-1.211, 5.366, 14.541], [1.392, 6.776, 14.587], [-1.72, 8.333, 14.708], [-0.6, 2.686, 15.308], [-3.922, 4.342, 15.588], [0.563, 4.765, 16.039], [-2.832, 6.517, 15.892], [-6.226, 4.02, 16.094], [-2.88, 2.204, 15.892], [-3.904, 8.611, 16.439], [-0.488, 6.901, 16.655], [-5.239, 6.076, 17.186], [-1.745, 4.368, 17.242], [-1.397, 0.946, 17.429], [-4.803, 2.564, 17.533], [0.772, 5.164, 18.363], [-2.756, 6.818, 18.224], [-0.396, 2.941, 18.537], [-3.763, 4.629, 18.553], [-3.706, 8.978, 18.827], [-0.38, 7.24, 18.975], [-6.062, 4.302, 19.234], [-2.652, 2.57, 19.245]]}, "structure_relaxed_in_r2scan": {"lattice_angstrom": [[3.384, 6.769, 0.0], [-6.769, 3.384, 0.0], [2.228, -1.067, 33.695]], "species": ["Rh", "Rh", "Rh", "Rh", "Rh", "Rh", "Si", "Si", "Si", "Si", "Rh", "Rh", "Rh", "Rh", "Rh", "Rh", "As", "As", "As", "As", "As", "B", "B", "B", "B", "B", "As", "As", "As", "As", "As", "B", "B", "B", "B", "B", "As", "As", "As", "As", "As", "B", "B", "B", "B", "B", "As", "As", "As", "As", "As", "B", "B", "B", "B", "B", "As", "As", "As", "As", "As", "B", "B", "B", "B", "B", "As", "As", "As", "As", "As", "B", "B", "B", "B", "B", "As", "As", "As", "As", "As", "B", "B", "B", "B", "B", "As", "As", "As", "As", "As", "B", "B", "B", "B", "B", "As", "As", "As", "As", "As", "Rh", "Rh", "Rh", "Rh", "Rh", "B", "Si", "Si", "Si", "Si", "Rh", "Rh", "Rh", "Rh", "Rh", "Rh", "Rh", "Rh", "Si", "Si", "Si", "Si", "Rh", "Rh", "Rh", "Rh", "Rh", "Rh", "Rh", "Rh", "Si", "Si", "Si", "Si", "Rh", "Rh"], "cartesian_positions_angstrom": [[-3.587, 6.397, -13.688], [0.082, 5.159, -13.162], [2.728, 6.261, -13.355], [-0.578, 8.041, -13.243], [-2.424, 3.997, -12.888], [0.659, 2.191, -12.895], [-5.059, 3.516, -12.159], [-1.724, 6.118, -12.02], [-1.717, 1.741, -12.072], [1.769, 4.182, -11.965], [-2.813, 8.086, -11.35], [-3.907, 5.552, -11.154], [0.15, 6.82, -10.76], [-0.274, 3.479, -10.719], [-0.172, 0.472, -10.758], [-3.353, 2.919, -10.681], [-3.364, 8.695, -9.084], [-3.368, 4.834, -8.987], [0.013, 5.126, -8.99], [-0.0, 1.873, -8.9], [-0.007, 8.283, -8.838], [1.723, 5.088, -7.849], [-5.048, 5.07, -7.777], [-1.687, 5.067, -7.802], [-1.74, 8.464, -7.776], [-1.678, 1.694, -7.708], [-5.034, 6.782, -6.607], [-5.082, 3.384, -6.565], [-1.74, 6.761, -6.59], [1.721, 6.751, -6.57], [-1.69, 3.398, -6.556], [-0.009, 6.764, -5.408], [-3.385, 3.395, -5.372], [-3.388, 6.768, -5.366], [-6.762, 3.372, -5.362], [0.023, 3.389, -5.398], [-3.385, 1.688, -4.196], [-3.39, 5.079, -4.178], [-3.381, 8.456, -4.175], [0.006, 1.695, -4.191], [0.002, 5.078, -4.196], [1.692, 5.077, -2.992], [-1.692, 1.692, -2.992], [-1.692, 5.077, -2.992], [-1.692, 8.461, -2.992], [-5.077, 5.077, -2.992], [1.692, 6.769, -1.795], [-1.692, 3.384, -1.795], [-1.692, 6.769, -1.795], [-5.077, 3.384, -1.795], [1.692, 3.384, -1.795], [-3.384, 6.769, -0.598], [-6.769, 3.384, -0.598], [0.0, 3.384, -0.598], [0.0, 6.769, -0.598], [-3.384, 3.384, -0.598], [-3.384, 8.461, 0.598], [0.0, 1.692, 0.598], [0.0, 5.077, 0.598], [-3.384, 1.692, 0.598], [-3.384, 5.077, 0.598], [-1.692, 5.077, 1.795], [-1.692, 8.461, 1.795], [-5.077, 5.077, 1.795], [1.692, 5.077, 1.795], [-1.692, 1.692, 1.795], [-1.692, 6.769, 2.992], [-5.077, 3.384, 2.992], [-5.077, 6.769, 2.992], [1.692, 6.769, 2.992], [-1.692, 3.384, 2.992], [0.003, 3.388, 4.192], [-0.001, 6.772, 4.184], [-3.382, 3.386, 4.185], [-3.387, 6.77, 4.19], [-3.384, 10.156, 4.183], [0.001, 5.088, 5.388], [-3.38, 1.695, 5.374], [-3.387, 5.074, 5.389], [-3.384, 8.469, 5.38], [0.01, 1.688, 5.383], [-1.684, 1.686, 6.56], [-1.688, 8.48, 6.563], [-1.697, 5.092, 6.581], [1.697, 5.088, 6.583], [-5.074, 5.062, 6.6], [-1.688, 3.372, 7.741], [-1.698, 6.818, 7.762], [-5.072, 6.773, 7.769], [1.707, 6.784, 7.784], [-5.076, 3.358, 7.818], [-0.009, 3.37, 8.943], [-0.002, 6.81, 8.946], [-3.341, 3.356, 8.978], [-3.387, 6.824, 8.973], [-3.397, 10.137, 9.046], [-0.078, 5.09, 10.047], [-3.279, 5.097, 10.054], [0.064, 1.709, 10.181], [-3.307, 1.678, 10.21], [-3.534, 8.458, 10.323], [-4.836, 5.57, 11.775], [-1.651, 5.116, 11.887], [-1.539, 1.179, 11.906], [-1.641, 8.582, 11.956], [1.146, 5.027, 12.074], [-4.508, 3.65, 12.46], [-0.296, 6.917, 12.952], [-0.339, 3.077, 12.94], [-3.722, 8.741, 13.401], [-3.378, 5.157, 13.545], [-2.862, 2.794, 13.516], [-6.166, 4.085, 13.68], [-4.827, 6.856, 14.34], [-1.224, 5.32, 14.526], [1.406, 6.72, 14.556], [-1.755, 8.284, 14.681], [-0.624, 2.647, 15.332], [-3.932, 4.301, 15.598], [0.553, 4.744, 16.045], [-2.826, 6.474, 15.95], [-6.271, 3.949, 16.032], [-2.896, 2.157, 15.88], [-3.915, 8.549, 16.447], [-0.493, 6.872, 16.649], [-5.242, 6.064, 17.138], [-1.728, 4.389, 17.227], [-1.396, 0.907, 17.47], [-4.829, 2.524, 17.551], [0.768, 5.122, 18.39], [-2.77, 6.81, 18.305], [-0.389, 2.92, 18.496], [-3.79, 4.597, 18.45], [-3.702, 8.996, 18.813], [-0.358, 7.263, 18.954], [-6.049, 4.308, 19.218], [-2.643, 2.616, 19.223]]}}, {"contact_face": "(001)", "contact_strains_percent": [6.4, 0.6], "area_angstrom2": 68.7, "formula": "As61B55Rh59Si30", "electron_barrier_eV": 1.49, "hole_barrier_eV": 0.27, "interface_energy_J_per_m2": 0.89, "k_mesh": [4, 4, 1], "largest_force_eV_per_angstrom": 0.078, "relaxation_settled": true, "thickest_mixed_layer_angstrom": 0.6, "contact_atoms": 89, "contact_atoms_over_3.6_angstrom_from_the_semiconductors": 65, "structure_from_the_learned_potential": {"lattice_angstrom": [[6.769, 0.0, 0.0], [0.0, 10.154, 0.0], [1.966, -5.02, 41.784]], "species": ["Rh", "Rh", "Rh", "Si", "Si", "Si", "Rh", "Rh", "Rh", "Si", "Si", "Rh", "Si", "Rh", "Rh", "Rh", "Rh", "As", "As", "As", "As", "As", "As", "As", "B", "B", "B", "B", "B", "B", "As", "As", "As", "As", "As", "As", "B", "B", "B", "B", "B", "B", "As", "As", "As", "As", "As", "As", "B", "B", "B", "B", "B", "B", "As", "As", "As", "As", "As", "As", "B", "B", "B", "B", "B", "B", "As", "As", "As", "As", "As", "As", "B", "B", "B", "B", "B", "B", "As", "As", "As", "As", "As", "As", "B", "B", "B", "B", "B", "B", "As", "As", "As", "As", "As", "As", "B", "B", "B", "B", "B", "B", "As", "As", "As", "As", "As", "As", "B", "B", "B", "B", "B", "B", "As", "As", "As", "As", "As", "As", "B", "B", "B", "B", "B", "B", "As", "As", "As", "As", "As", "As", "Rh", "Rh", "Rh", "Rh", "Rh", "Si", "Rh", "B", "Si", "Si", "Rh", "Rh", "Rh", "Si", "Si", "Si", "Rh", "Rh", "Rh", "Rh", "Rh", "Rh", "Si", "Si", "Si", "Rh", "Rh", "Rh", "Rh", "Rh", "Rh", "Si", "Si", "Si", "Rh", "Rh", "Rh", "Rh", "Rh", "Rh", "Si", "Si", "Si", "Rh", "Rh", "Rh", "Rh", "Rh", "Rh", "Si", "Si", "Si", "Rh", "Rh", "Rh", "Rh", "Rh", "Rh", "Si", "Si", "Si", "Rh", "Rh", "Rh", "Rh", "Rh", "Rh", "Si", "Si", "Si", "Rh", "Rh", "Rh"], "cartesian_positions_angstrom": [[4.477, 0.16, -15.805], [1.893, 3.217, -15.502], [6.624, 6.83, -15.397], [2.258, 0.766, -15.244], [4.497, 8.059, -15.081], [6.576, 4.468, -15.073], [2.696, 6.656, -14.895], [0.19, 9.742, -14.894], [4.829, 2.841, -14.846], [0.126, 1.896, -14.364], [3.264, 4.509, -14.15], [2.688, 9.228, -13.644], [0.982, 7.668, -13.48], [5.17, 5.233, -13.196], [1.266, 4.998, -13.185], [5.503, 8.236, -13.055], [2.031, 1.756, -13.012], [4.466, 1.763, -12.713], [1.839, 10.141, -11.456], [5.16, 9.958, -11.432], [1.602, 6.619, -11.344], [5.046, 3.658, -11.336], [1.648, 3.463, -11.353], [5.056, 6.73, -11.302], [0.09, 10.131, -10.263], [3.462, 10.111, -10.193], [3.332, 6.75, -10.176], [6.74, 3.41, -10.156], [3.352, 3.49, -10.148], [6.741, 6.724, -10.103], [0.017, 1.677, -9.031], [3.418, 1.705, -9.033], [0.015, 8.462, -8.991], [3.382, 8.452, -8.979], [3.353, 5.107, -8.912], [6.75, 5.066, -8.906], [1.714, 1.693, -7.821], [5.091, 1.686, -7.807], [5.083, 8.458, -7.789], [1.694, 8.467, -7.775], [5.057, 5.082, -7.734], [1.674, 5.084, -7.725], [1.696, 0.011, -6.595], [5.076, 0.002, -6.596], [1.697, 3.371, -6.58], [5.077, 3.37, -6.581], [5.081, 6.781, -6.565], [1.685, 6.785, -6.56], [3.386, 0.004, -5.391], [3.386, 3.372, -5.382], [3.384, 6.778, -5.375], [0.0, 0.006, -5.393], [0.001, 3.377, -5.385], [-0.003, 6.778, -5.368], [3.385, 1.689, -4.185], [3.386, 5.075, -4.191], [3.385, 8.468, -4.186], [0.0, 1.692, -4.187], [0.001, 5.075, -4.189], [0.0, 8.471, -4.185], [5.077, 8.461, -2.992], [5.077, 1.692, -2.992], [5.077, 5.077, -2.992], [1.692, 8.461, -2.992], [1.692, 1.692, -2.992], [1.692, 5.077, -2.992], [5.077, 0.0, -1.795], [5.077, 3.384, -1.795], [5.077, 6.769, -1.795], [1.692, 0.0, -1.795], [1.692, 3.384, -1.795], [1.692, 6.769, -1.795], [0.0, 6.769, -0.598], [0.0, 0.0, -0.598], [0.0, 3.384, -0.598], [3.384, 6.769, -0.598], [3.384, 0.0, -0.598], [3.384, 3.384, -0.598], [0.0, 8.461, 0.598], [0.0, 1.692, 0.598], [0.0, 5.077, 0.598], [3.384, 8.461, 0.598], [3.384, 1.692, 0.598], [3.384, 5.077, 0.598], [1.692, 5.077, 1.795], [1.692, 8.461, 1.795], [1.692, 1.692, 1.795], [5.077, 5.077, 1.795], [5.077, 8.461, 1.795], [5.077, 1.692, 1.795], [1.692, 6.769, 2.992], [1.692, 0.0, 2.992], [1.692, 3.384, 2.992], [5.077, 6.769, 2.992], [5.077, 0.0, 2.992], [5.077, 3.384, 2.992], [3.392, 3.38, 4.186], [3.385, 6.767, 4.192], [3.386, -0.0, 4.185], [-0.009, 3.385, 4.181], [-0.001, 6.765, 4.188], [-0.002, 0.001, 4.191], [3.394, 5.068, 5.386], [3.389, 8.467, 5.382], [3.388, 1.689, 5.384], [-0.005, 5.07, 5.381], [-0.005, 8.457, 5.382], [-0.011, 1.703, 5.381], [1.685, 1.719, 6.558], [1.69, 5.048, 6.558], [1.693, 8.469, 6.564], [5.075, 8.453, 6.592], [5.084, 5.079, 6.604], [5.073, 1.676, 6.603], [1.707, 6.739, 7.709], [1.658, 0.047, 7.733], [5.076, 3.376, 7.789], [1.704, 3.381, 7.808], [5.085, 10.12, 7.818], [5.071, 6.785, 7.824], [3.333, 0.01, 8.905], [0.06, 6.78, 8.92], [6.748, 3.329, 8.985], [3.334, 6.731, 8.992], [3.418, 3.41, 9.022], [0.022, 10.126, 9.032], [2.971, 8.467, 10.011], [0.027, 5.083, 10.054], [3.436, 1.676, 10.146], [0.38, 8.413, 10.176], [6.758, 1.651, 10.294], [3.395, 5.094, 10.31], [5.398, 5.596, 11.931], [1.964, 1.712, 11.983], [1.411, 4.795, 11.982], [3.866, 9.177, 12.088], [4.903, 1.645, 12.037], [6.729, 2.986, 12.545], [6.546, 8.15, 12.561], [4.382, 7.296, 12.567], [1.674, 9.519, 12.668], [3.385, 5.247, 13.097], [2.384, 7.326, 13.632], [0.208, 0.806, 13.792], [4.957, 3.79, 13.957], [0.414, 6.002, 13.782], [3.125, 2.406, 14.016], [5.161, 9.582, 14.07], [2.852, 0.088, 14.568], [5.016, 6.756, 14.476], [0.988, 3.516, 14.515], [0.499, 8.546, 15.302], [2.952, 5.134, 15.486], [5.026, 1.535, 15.526], [2.777, 7.602, 15.986], [5.164, 4.332, 16.199], [0.652, 0.922, 16.075], [0.305, 5.747, 16.155], [2.556, 2.314, 16.379], [4.684, 8.968, 16.274], [2.191, 9.641, 17.272], [4.573, 6.426, 17.328], [0.001, 2.956, 17.244], [6.484, 7.82, 17.43], [1.853, 4.376, 17.527], [4.085, 0.875, 17.583], [1.958, 6.894, 18.105], [4.203, 3.625, 18.188], [6.405, 0.199, 18.104], [6.47, 5.246, 18.936], [1.908, 1.849, 19.047], [4.15, 8.701, 19.032], [1.864, 9.472, 19.606], [4.13, 6.048, 19.584], [6.402, 2.689, 19.576], [0.001, 8.043, 19.749], [2.245, 4.629, 19.838], [4.517, 1.305, 19.833], [2.465, 7.349, 20.82], [4.772, 4.022, 20.86], [0.214, 0.578, 20.886], [0.575, 5.96, 21.005], [2.883, 2.586, 21.134], [5.122, 9.339, 21.093], [2.828, -0.018, 21.672], [5.058, 6.863, 21.61], [0.582, 3.302, 21.666], [0.58, 8.444, 22.535], [2.788, 5.052, 22.558], [5.038, 1.689, 22.539], [2.913, 7.787, 23.072], [5.047, 4.197, 23.161], [0.584, 0.84, 23.204], [0.136, 5.591, 23.247], [2.497, 2.284, 23.468], [4.788, 9.165, 23.439], [2.257, 9.773, 24.426], [4.495, 6.437, 24.286], [-0.064, 2.861, 24.396], [6.39, 7.784, 24.567], [1.806, 4.334, 24.59], [4.162, 1.038, 24.672], [1.812, 6.862, 25.017], [4.158, 3.758, 25.261], [6.46, 0.115, 25.411]]}, "structure_relaxed_in_r2scan": {"lattice_angstrom": [[6.769, 0.0, 0.0], [0.0, 10.154, 0.0], [1.953, -5.026, 41.803]], "species": ["Rh", "Rh", "Rh", "Si", "Si", "Si", "Rh", "Rh", "Rh", "Si", "Si", "Rh", "Si", "Rh", "Rh", "Rh", "Rh", "As", "As", "As", "As", "As", "As", "As", "B", "B", "B", "B", "B", "B", "As", "As", "As", "As", "As", "As", "B", "B", "B", "B", "B", "B", "As", "As", "As", "As", "As", "As", "B", "B", "B", "B", "B", "B", "As", "As", "As", "As", "As", "As", "B", "B", "B", "B", "B", "B", "As", "As", "As", "As", "As", "As", "B", "B", "B", "B", "B", "B", "As", "As", "As", "As", "As", "As", "B", "B", "B", "B", "B", "B", "As", "As", "As", "As", "As", "As", "B", "B", "B", "B", "B", "B", "As", "As", "As", "As", "As", "As", "B", "B", "B", "B", "B", "B", "As", "As", "As", "As", "As", "As", "B", "B", "B", "B", "B", "B", "As", "As", "As", "As", "As", "As", "Rh", "Rh", "Rh", "Rh", "Rh", "Si", "Rh", "B", "Si", "Si", "Rh", "Rh", "Rh", "Si", "Si", "Si", "Rh", "Rh", "Rh", "Rh", "Rh", "Rh", "Si", "Si", "Si", "Rh", "Rh", "Rh", "Rh", "Rh", "Rh", "Si", "Si", "Si", "Rh", "Rh", "Rh", "Rh", "Rh", "Rh", "Si", "Si", "Si", "Rh", "Rh", "Rh", "Rh", "Rh", "Rh", "Si", "Si", "Si", "Rh", "Rh", "Rh", "Rh", "Rh", "Rh", "Si", "Si", "Si", "Rh", "Rh", "Rh", "Rh", "Rh", "Rh", "Si", "Si", "Si", "Rh", "Rh", "Rh"], "cartesian_positions_angstrom": [[4.442, 0.177, -15.85], [1.874, 3.189, -15.503], [6.61, 6.852, -15.426], [2.215, 0.767, -15.277], [4.478, 8.105, -15.078], [6.604, 4.478, -15.063], [2.688, 6.679, -14.894], [0.144, 9.716, -14.906], [4.836, 2.84, -14.862], [0.112, 1.867, -14.357], [3.248, 4.503, -14.206], [2.65, 9.249, -13.661], [0.974, 7.666, -13.514], [5.156, 5.219, -13.238], [1.293, 4.985, -13.166], [5.492, 8.218, -13.052], [2.021, 1.747, -13.024], [4.465, 1.757, -12.74], [1.84, 10.162, -11.452], [5.176, 9.968, -11.444], [1.597, 6.642, -11.343], [5.035, 3.629, -11.345], [1.654, 3.437, -11.346], [5.048, 6.702, -11.309], [0.093, 10.126, -10.266], [3.471, 10.122, -10.208], [3.332, 6.751, -10.186], [6.745, 3.405, -10.168], [3.35, 3.482, -10.153], [6.732, 6.717, -10.116], [0.018, 1.674, -9.033], [3.422, 1.708, -9.029], [0.011, 8.454, -8.998], [3.387, 8.454, -8.994], [3.35, 5.105, -8.919], [6.748, 5.057, -8.916], [1.712, 1.694, -7.823], [5.096, 1.686, -7.808], [5.083, 8.457, -7.793], [1.695, 8.463, -7.789], [5.058, 5.079, -7.741], [1.673, 5.081, -7.734], [1.697, 0.008, -6.604], [5.075, 0.0, -6.601], [1.698, 3.371, -6.584], [5.08, 3.371, -6.584], [5.08, 6.777, -6.571], [1.686, 6.781, -6.569], [3.385, 0.002, -5.395], [3.388, 3.37, -5.384], [3.384, 6.777, -5.38], [0.001, 0.004, -5.4], [0.003, 3.377, -5.386], [-0.001, 6.779, -5.374], [3.385, 1.687, -4.188], [3.386, 5.074, -4.193], [3.384, 8.466, -4.188], [-0.0, 1.69, -4.191], [0.002, 5.076, -4.19], [0.0, 8.469, -4.188], [5.077, 8.461, -2.992], [5.077, 1.692, -2.992], [5.077, 5.077, -2.992], [1.692, 8.461, -2.992], [1.692, 1.692, -2.992], [1.692, 5.077, -2.992], [5.077, 0.0, -1.795], [5.077, 3.384, -1.795], [5.077, 6.769, -1.795], [1.692, 0.0, -1.795], [1.692, 3.384, -1.795], [1.692, 6.769, -1.795], [0.0, 6.769, -0.598], [0.0, 0.0, -0.598], [0.0, 3.384, -0.598], [3.384, 6.769, -0.598], [3.384, 0.0, -0.598], [3.384, 3.384, -0.598], [0.0, 8.461, 0.598], [0.0, 1.692, 0.598], [0.0, 5.077, 0.598], [3.384, 8.461, 0.598], [3.384, 1.692, 0.598], [3.384, 5.077, 0.598], [1.692, 5.077, 1.795], [1.692, 8.461, 1.795], [1.692, 1.692, 1.795], [5.077, 5.077, 1.795], [5.077, 8.461, 1.795], [5.077, 1.692, 1.795], [1.692, 6.769, 2.992], [1.692, 0.0, 2.992], [1.692, 3.384, 2.992], [5.077, 6.769, 2.992], [5.077, 0.0, 2.992], [5.077, 3.384, 2.992], [3.393, 3.377, 4.188], [3.386, 6.764, 4.192], [3.386, -0.003, 4.185], [-0.009, 3.384, 4.185], [0.001, 6.762, 4.188], [-0.001, -0.001, 4.193], [3.395, 5.062, 5.386], [3.389, 8.463, 5.382], [3.391, 1.684, 5.385], [-0.004, 5.068, 5.388], [-0.002, 8.453, 5.384], [-0.009, 1.7, 5.385], [1.69, 1.716, 6.562], [1.697, 5.043, 6.566], [1.696, 8.466, 6.565], [5.077, 8.449, 6.587], [5.081, 5.076, 6.603], [5.075, 1.669, 6.599], [1.706, 6.736, 7.714], [1.667, 0.041, 7.736], [5.082, 3.369, 7.785], [1.716, 3.373, 7.818], [5.085, 10.115, 7.808], [5.064, 6.778, 7.816], [3.346, 0.006, 8.919], [0.051, 6.769, 8.926], [6.757, 3.32, 8.991], [3.331, 6.734, 9.004], [3.438, 3.4, 9.043], [0.022, 10.115, 9.025], [2.963, 8.474, 10.033], [0.024, 5.067, 10.042], [3.482, 1.667, 10.154], [0.362, 8.407, 10.175], [6.782, 1.643, 10.276], [3.4, 5.096, 10.308], [5.394, 5.596, 11.926], [1.983, 1.684, 11.972], [1.384, 4.806, 11.99], [3.86, 9.163, 12.131], [4.94, 1.609, 12.102], [6.738, 3.002, 12.558], [6.557, 8.158, 12.603], [4.409, 7.295, 12.568], [1.666, 9.522, 12.7], [3.384, 5.243, 13.098], [2.409, 7.321, 13.67], [0.265, 0.898, 13.834], [4.951, 3.796, 13.968], [0.421, 6.023, 13.783], [3.081, 2.426, 14.022], [5.192, 9.67, 14.052], [2.849, 0.099, 14.597], [5.034, 6.747, 14.503], [0.964, 3.578, 14.543], [0.509, 8.602, 15.28], [2.961, 5.144, 15.508], [5.012, 1.556, 15.524], [2.808, 7.627, 16.003], [5.183, 4.42, 16.196], [0.623, 0.935, 16.119], [0.329, 5.827, 16.175], [2.546, 2.32, 16.392], [4.715, 9.022, 16.272], [2.174, 9.647, 17.266], [4.595, 6.474, 17.33], [-0.019, 2.99, 17.249], [6.511, 7.886, 17.435], [1.846, 4.399, 17.537], [4.075, 0.884, 17.592], [1.963, 6.911, 18.127], [4.182, 3.678, 18.177], [6.393, 0.217, 18.142], [6.465, 5.254, 18.925], [1.892, 1.883, 19.055], [4.143, 8.73, 19.039], [1.875, 9.477, 19.614], [4.119, 6.063, 19.59], [6.399, 2.699, 19.587], [-0.004, 8.044, 19.774], [2.221, 4.655, 19.862], [4.496, 1.325, 19.854], [2.474, 7.365, 20.829], [4.79, 4.053, 20.829], [0.226, 0.588, 20.874], [0.561, 5.981, 21.007], [2.886, 2.619, 21.148], [5.115, 9.358, 21.116], [2.835, -0.038, 21.693], [5.061, 6.894, 21.612], [0.577, 3.292, 21.681], [0.579, 8.467, 22.557], [2.771, 4.988, 22.54], [5.016, 1.713, 22.527], [2.912, 7.83, 23.098], [5.015, 4.16, 23.168], [0.563, 0.81, 23.213], [0.11, 5.555, 23.242], [2.466, 2.273, 23.472], [4.809, 9.188, 23.483], [2.253, 9.777, 24.461], [4.459, 6.398, 24.251], [-0.099, 2.83, 24.423], [6.372, 7.733, 24.569], [1.778, 4.323, 24.591], [4.16, 1.056, 24.683], [1.798, 6.824, 25.022], [4.108, 3.732, 25.268], [6.445, 0.108, 25.447]]}}, {"contact_face": "(101)", "contact_strains_percent": [2.2, -6.5], "area_angstrom2": 68.7, "formula": "As60B54Rh54Si28", "electron_barrier_eV": 1.48, "hole_barrier_eV": 0.28, "interface_energy_J_per_m2": 1.0, "k_mesh": [4, 4, 1], "largest_force_eV_per_angstrom": 0.069, "relaxation_settled": true, "thickest_mixed_layer_angstrom": 0.0, "contact_atoms": 82, "contact_atoms_over_3.6_angstrom_from_the_semiconductors": 61, "structure_from_the_learned_potential": {"lattice_angstrom": [[3.384, 6.769, 0.0], [-6.769, 6.769, 0.0], [-2.25, 0.734, 39.664]], "species": ["Rh", "Rh", "Rh", "Rh", "Si", "Rh", "Si", "Rh", "Rh", "Rh", "Rh", "Rh", "Si", "Si", "Si", "Si", "Rh", "Rh", "Rh", "Rh", "Rh", "Rh", "As", "As", "As", "As", "As", "As", "B", "B", "B", "B", "B", "B", "As", "As", "As", "As", "As", "As", "B", "B", "B", "B", "B", "B", "As", "As", "As", "As", "As", "As", "B", "B", "B", "B", "B", "B", "As", "As", "As", "As", "As", "As", "B", "B", "B", "B", "B", "B", "As", "As", "As", "As", "As", "As", "B", "B", "B", "B", "B", "B", "As", "As", "As", "As", "As", "As", "B", "B", "B", "B", "B", "B", "As", "As", "As", "As", "As", "As", "B", "B", "B", "B", "B", "B", "As", "As", "As", "As", "As", "As", "B", "B", "B", "B", "B", "B", "As", "As", "As", "As", "As", "As", "B", "B", "B", "B", "B", "B", "As", "As", "As", "As", "As", "As", "Rh", "Rh", "Rh", "Rh", "Si", "Si", "Rh", "Si", "Rh", "Si", "Si", "Si", "Rh", "Rh", "Rh", "Rh", "Rh", "Rh", "Si", "Si", "Rh", "Rh", "Rh", "Rh", "Si", "Si", "Rh", "Rh", "Rh", "Rh", "Rh", "Rh", "Si", "Si", "Si", "Si", "Rh", "Rh", "Rh", "Rh", "Rh", "Rh", "Si", "Si", "Rh", "Rh", "Rh", "Rh", "Si", "Si", "Rh", "Rh", "Rh", "Rh", "Rh", "Rh", "Si", "Si", "Si", "Si"], "cartesian_positions_angstrom": [[-3.838, 10.065, -14.213], [-5.151, 6.784, -14.237], [-0.572, 6.459, -13.901], [2.542, 7.726, -13.491], [-3.519, 12.258, -13.344], [-1.196, 3.704, -13.574], [0.938, 2.63, -13.128], [-0.049, 8.885, -13.142], [-2.969, 5.708, -13.019], [-3.988, 8.198, -12.261], [1.195, 4.977, -12.52], [-1.756, 10.955, -12.619], [-1.147, 5.173, -11.672], [1.677, 8.483, -11.521], [-4.904, 6.185, -11.477], [-1.799, 8.859, -11.444], [3.051, 6.586, -10.816], [-0.035, 3.209, -10.824], [-0.056, 7.064, -10.759], [-3.159, 3.416, -10.714], [-3.716, 10.34, -10.761], [-2.861, 6.594, -10.464], [0.023, 5.106, -9.09], [-0.018, 1.585, -9.029], [-3.407, 11.842, -8.96], [-3.395, 8.512, -9.047], [-3.371, 4.97, -8.853], [0.01, 8.56, -8.894], [1.674, 5.084, -7.792], [-5.088, 8.434, -7.828], [-1.714, 11.836, -7.755], [-1.639, 5.068, -7.765], [-1.721, 8.525, -7.773], [-1.661, 1.684, -7.754], [1.67, 3.373, -6.616], [-1.683, 6.787, -6.602], [-5.072, 6.774, -6.594], [1.68, 6.762, -6.576], [-1.65, 3.382, -6.566], [-1.711, 10.166, -6.548], [-6.77, 6.766, -5.388], [0.015, 3.376, -5.368], [-0.007, 6.781, -5.382], [-3.374, 3.391, -5.384], [-3.378, 6.771, -5.395], [-3.408, 10.154, -5.384], [0.002, 1.687, -4.184], [0.002, 5.081, -4.189], [0.002, 8.468, -4.186], [-3.381, 5.084, -4.191], [-3.388, 8.462, -4.192], [-3.389, 11.845, -4.188], [-5.077, 5.077, -2.992], [-5.077, 8.461, -2.992], [1.692, 5.077, -2.992], [-1.692, 1.692, -2.992], [-1.692, 5.077, -2.992], [-1.692, 8.461, -2.992], [-5.077, 6.769, -1.795], [-5.077, 10.154, -1.795], [1.692, 6.769, -1.795], [-1.692, 3.384, -1.795], [-1.692, 6.769, -1.795], [-1.692, 10.154, -1.795], [-3.384, 3.384, -0.598], [-3.384, 6.769, -0.598], [-3.384, 10.154, -0.598], [-6.769, 6.769, -0.598], [0.0, 3.384, -0.598], [0.0, 6.769, -0.598], [-3.384, 5.077, 0.598], [-3.384, 8.461, 0.598], [-3.384, 11.846, 0.598], [0.0, 1.692, 0.598], [0.0, 5.077, 0.598], [0.0, 8.461, 0.598], [-1.692, 1.692, 1.795], [-1.692, 5.077, 1.795], [-1.692, 8.461, 1.795], [-5.077, 5.077, 1.795], [-5.077, 8.461, 1.795], [1.692, 5.077, 1.795], [-1.692, 3.384, 2.992], [-1.692, 6.769, 2.992], [-1.692, 10.154, 2.992], [-5.077, 6.769, 2.992], [-5.077, 10.154, 2.992], [1.692, 6.769, 2.992], [-6.769, 6.769, 4.189], [-0.001, 3.384, 4.188], [-0.001, 6.766, 4.189], [-3.386, 3.38, 4.187], [-3.386, 6.765, 4.187], [-3.385, 10.152, 4.186], [0.003, 1.695, 5.385], [-0.002, 5.074, 5.386], [-0.006, 8.458, 5.386], [-3.384, 5.071, 5.382], [-3.386, 8.46, 5.38], [-3.38, 11.845, 5.382], [-1.694, 1.698, 6.573], [1.695, 5.069, 6.572], [-1.687, 11.834, 6.581], [-5.071, 8.451, 6.583], [-1.698, 5.08, 6.584], [-1.705, 8.46, 6.583], [1.695, 6.768, 7.751], [-5.061, 6.752, 7.776], [-1.702, 3.391, 7.778], [-5.061, 10.146, 7.776], [-1.714, 6.776, 7.784], [-1.7, 10.147, 7.788], [-0.003, 6.805, 8.929], [-3.377, 13.488, 8.933], [0.007, 3.375, 8.946], [-3.399, 3.404, 8.985], [-3.381, 10.135, 9.008], [-3.396, 6.765, 9.03], [0.001, 5.12, 10.082], [0.028, 1.627, 10.094], [0.01, 8.485, 10.162], [-3.385, 11.832, 10.198], [-3.429, 5.065, 10.245], [-3.388, 8.461, 10.254], [-1.644, 1.652, 11.271], [-1.661, 5.076, 11.303], [1.656, 5.08, 11.31], [-5.138, 8.442, 11.405], [-1.633, 8.495, 11.418], [-1.759, 11.868, 11.51], [-1.226, 3.345, 12.35], [1.264, 3.411, 12.465], [-1.637, 6.739, 12.516], [1.701, 6.759, 12.512], [-1.798, 10.151, 12.686], [-5.196, 6.828, 12.76], [0.072, 6.374, 14.264], [-3.23, 7.005, 14.333], [2.996, 6.897, 14.57], [-1.444, 2.882, 14.651], [-0.126, 8.574, 14.698], [-1.905, 5.131, 14.767], [-0.62, 10.834, 14.79], [-3.155, 9.402, 14.662], [1.443, 3.588, 14.856], [-5.115, 6.193, 15.522], [1.72, 5.543, 16.18], [0.191, 2.113, 16.181], [-2.971, 11.176, 16.29], [-0.558, 4.753, 16.571], [0.928, 7.841, 16.597], [-4.377, 8.133, 16.613], [-1.664, 8.84, 16.556], [-3.136, 5.677, 16.888], [-2.895, 3.356, 17.144], [-1.106, 6.811, 17.61], [1.59, 3.61, 17.72], [-0.029, 0.136, 17.444], [-0.917, 2.626, 18.216], [0.884, 5.976, 18.529], [-3.109, 9.75, 18.481], [-4.82, 6.324, 18.573], [-1.058, 10.82, 18.713], [-2.811, 7.541, 18.98], [0.047, 8.4, 19.382], [-1.742, 4.988, 19.331], [-3.531, 11.844, 19.628], [-5.45, 8.402, 19.621], [0.417, 4.032, 19.762], [2.319, 7.459, 19.639], [-3.253, 3.604, 20.858], [-1.36, 7.007, 20.786], [-2.226, 9.502, 20.837], [-4.199, 5.876, 20.876], [0.79, 6.093, 21.272], [-1.011, 2.632, 21.114], [-4.86, 10.378, 21.544], [-6.662, 6.975, 21.636], [-2.828, 11.506, 21.985], [-4.536, 8.109, 21.797], [-1.741, 5.024, 22.102], [-0.061, 8.455, 22.299], [-0.934, 10.78, 23.219], [-2.558, 7.468, 22.744], [0.272, 4.403, 23.1], [1.907, 7.742, 23.201], [-4.432, 12.247, 23.652], [-6.119, 8.905, 23.436], [-3.483, 9.67, 23.969], [-4.959, 6.562, 23.884], [-0.368, 6.439, 24.305], [-1.729, 3.177, 24.183], [-2.709, 5.53, 24.147], [-1.26, 8.736, 24.389], [-2.564, 11.548, 25.107], [-4.894, 8.529, 25.508]]}, "structure_relaxed_in_r2scan": {"lattice_angstrom": [[3.384, 6.769, 0.0], [-6.769, 6.769, 0.0], [-2.188, 0.709, 39.704]], "species": ["Rh", "Rh", "Rh", "Rh", "Si", "Rh", "Si", "Rh", "Rh", "Rh", "Rh", "Rh", "Si", "Si", "Si", "Si", "Rh", "Rh", "Rh", "Rh", "Rh", "Rh", "As", "As", "As", "As", "As", "As", "B", "B", "B", "B", "B", "B", "As", "As", "As", "As", "As", "As", "B", "B", "B", "B", "B", "B", "As", "As", "As", "As", "As", "As", "B", "B", "B", "B", "B", "B", "As", "As", "As", "As", "As", "As", "B", "B", "B", "B", "B", "B", "As", "As", "As", "As", "As", "As", "B", "B", "B", "B", "B", "B", "As", "As", "As", "As", "As", "As", "B", "B", "B", "B", "B", "B", "As", "As", "As", "As", "As", "As", "B", "B", "B", "B", "B", "B", "As", "As", "As", "As", "As", "As", "B", "B", "B", "B", "B", "B", "As", "As", "As", "As", "As", "As", "B", "B", "B", "B", "B", "B", "As", "As", "As", "As", "As", "As", "Rh", "Rh", "Rh", "Rh", "Si", "Si", "Rh", "Si", "Rh", "Si", "Si", "Si", "Rh", "Rh", "Rh", "Rh", "Rh", "Rh", "Si", "Si", "Rh", "Rh", "Rh", "Rh", "Si", "Si", "Rh", "Rh", "Rh", "Rh", "Rh", "Rh", "Si", "Si", "Si", "Si", "Rh", "Rh", "Rh", "Rh", "Rh", "Rh", "Si", "Si", "Rh", "Rh", "Rh", "Rh", "Si", "Si", "Rh", "Rh", "Rh", "Rh", "Rh", "Rh", "Si", "Si", "Si", "Si"], "cartesian_positions_angstrom": [[-3.815, 10.064, -14.282], [-5.146, 6.859, -14.228], [-0.489, 6.416, -13.896], [2.482, 7.708, -13.538], [-3.499, 12.266, -13.533], [-1.16, 3.679, -13.552], [0.968, 2.571, -13.165], [-0.124, 8.946, -13.158], [-2.922, 5.708, -13.005], [-3.855, 8.254, -12.311], [1.292, 4.888, -12.532], [-1.811, 11.067, -12.519], [-1.055, 5.203, -11.724], [1.684, 8.546, -11.576], [-4.83, 6.32, -11.477], [-1.803, 8.97, -11.333], [3.116, 6.62, -10.804], [0.013, 3.187, -10.845], [-0.021, 7.109, -10.79], [-3.223, 3.311, -10.632], [-3.755, 10.347, -10.696], [-2.814, 6.657, -10.419], [0.014, 5.116, -9.102], [-0.028, 1.586, -9.018], [-3.389, 11.866, -8.948], [-3.419, 8.528, -8.997], [-3.377, 4.967, -8.868], [-0.014, 8.509, -8.85], [1.675, 5.09, -7.806], [-5.109, 8.434, -7.813], [-1.702, 11.838, -7.755], [-1.647, 5.068, -7.789], [-1.739, 8.501, -7.752], [-1.672, 1.668, -7.757], [1.669, 3.378, -6.615], [-1.696, 6.771, -6.59], [-5.078, 6.766, -6.578], [1.683, 6.757, -6.567], [-1.658, 3.38, -6.574], [-1.711, 10.164, -6.544], [-6.771, 6.762, -5.379], [0.011, 3.379, -5.374], [-0.01, 6.774, -5.38], [-3.375, 3.39, -5.383], [-3.384, 6.764, -5.384], [-3.409, 10.152, -5.384], [0.002, 1.688, -4.184], [-0.001, 5.077, -4.187], [0.001, 8.465, -4.187], [-3.381, 5.078, -4.186], [-3.389, 8.459, -4.19], [-3.391, 11.842, -4.185], [-5.077, 5.077, -2.992], [-5.077, 8.461, -2.992], [1.692, 5.077, -2.992], [-1.692, 1.692, -2.992], [-1.692, 5.077, -2.992], [-1.692, 8.461, -2.992], [-5.077, 6.769, -1.795], [-5.077, 10.154, -1.795], [1.692, 6.769, -1.795], [-1.692, 3.384, -1.795], [-1.692, 6.769, -1.795], [-1.692, 10.154, -1.795], [-3.384, 3.384, -0.598], [-3.384, 6.769, -0.598], [-3.384, 10.154, -0.598], [-6.769, 6.769, -0.598], [0.0, 3.384, -0.598], [0.0, 6.769, -0.598], [-3.384, 5.077, 0.598], [-3.384, 8.461, 0.598], [-3.384, 11.846, 0.598], [0.0, 1.692, 0.598], [0.0, 5.077, 0.598], [0.0, 8.461, 0.598], [-1.692, 1.692, 1.795], [-1.692, 5.077, 1.795], [-1.692, 8.461, 1.795], [-5.077, 5.077, 1.795], [-5.077, 8.461, 1.795], [1.692, 5.077, 1.795], [-1.692, 3.384, 2.992], [-1.692, 6.769, 2.992], [-1.692, 10.154, 2.992], [-5.077, 6.769, 2.992], [-5.077, 10.154, 2.992], [1.692, 6.769, 2.992], [-6.769, 6.772, 4.187], [-0.001, 3.387, 4.186], [-0.001, 6.77, 4.188], [-3.385, 3.384, 4.185], [-3.386, 6.769, 4.186], [-3.385, 10.156, 4.185], [0.0, 1.699, 5.383], [-0.004, 5.078, 5.382], [-0.007, 8.463, 5.384], [-3.386, 5.074, 5.38], [-3.389, 8.464, 5.378], [-3.384, 11.849, 5.38], [-1.696, 1.704, 6.572], [1.691, 5.076, 6.57], [-1.69, 11.841, 6.578], [-5.074, 8.46, 6.58], [-1.7, 5.086, 6.58], [-1.707, 8.467, 6.578], [1.689, 6.775, 7.748], [-5.067, 6.76, 7.773], [-1.704, 3.398, 7.776], [-5.068, 10.155, 7.774], [-1.717, 6.782, 7.776], [-1.702, 10.153, 7.783], [-0.009, 6.815, 8.924], [-3.383, 13.504, 8.929], [0.004, 3.389, 8.947], [-3.403, 3.41, 8.979], [-3.385, 10.144, 8.998], [-3.399, 6.772, 9.017], [-0.004, 5.134, 10.083], [0.021, 1.644, 10.09], [0.0, 8.491, 10.155], [-3.39, 11.842, 10.181], [-3.429, 5.074, 10.229], [-3.393, 8.468, 10.238], [-1.658, 1.667, 11.276], [-1.672, 5.09, 11.311], [1.66, 5.107, 11.312], [-5.137, 8.452, 11.403], [-1.644, 8.498, 11.411], [-1.758, 11.884, 11.49], [-1.237, 3.36, 12.346], [1.268, 3.426, 12.46], [-1.646, 6.753, 12.51], [1.706, 6.783, 12.5], [-1.824, 10.155, 12.672], [-5.185, 6.832, 12.724], [0.091, 6.376, 14.228], [-3.265, 6.991, 14.335], [3.023, 6.93, 14.56], [-1.447, 2.888, 14.658], [-0.12, 8.566, 14.672], [-1.91, 5.147, 14.782], [-0.617, 10.82, 14.816], [-3.192, 9.392, 14.626], [1.42, 3.542, 14.864], [-5.124, 6.155, 15.563], [1.738, 5.526, 16.136], [0.168, 2.108, 16.229], [-2.964, 11.131, 16.304], [-0.518, 4.752, 16.551], [0.932, 7.833, 16.575], [-4.369, 8.088, 16.636], [-1.688, 8.785, 16.511], [-3.109, 5.643, 16.904], [-2.964, 3.322, 17.112], [-1.085, 6.798, 17.609], [1.598, 3.589, 17.702], [-0.04, 0.114, 17.442], [-0.96, 2.647, 18.243], [0.905, 5.971, 18.522], [-3.088, 9.744, 18.484], [-4.809, 6.309, 18.567], [-1.045, 10.808, 18.768], [-2.807, 7.532, 18.961], [0.014, 8.359, 19.411], [-1.745, 5.002, 19.344], [-3.494, 11.853, 19.598], [-5.449, 8.412, 19.588], [0.417, 4.034, 19.765], [2.319, 7.473, 19.637], [-3.245, 3.586, 20.881], [-1.421, 7.005, 20.827], [-2.216, 9.466, 20.857], [-4.151, 5.894, 20.894], [0.805, 6.075, 21.224], [-0.987, 2.626, 21.137], [-4.813, 10.384, 21.531], [-6.625, 6.972, 21.602], [-2.77, 11.512, 21.984], [-4.518, 8.11, 21.78], [-1.72, 5.022, 22.11], [-0.047, 8.409, 22.3], [-0.892, 10.77, 23.215], [-2.576, 7.472, 22.843], [0.303, 4.386, 23.068], [1.949, 7.748, 23.197], [-4.402, 12.281, 23.636], [-6.078, 8.884, 23.432], [-3.451, 9.732, 23.972], [-5.001, 6.511, 23.938], [-0.352, 6.411, 24.277], [-1.714, 3.145, 24.2], [-2.71, 5.492, 24.17], [-1.241, 8.761, 24.411], [-2.647, 11.586, 25.206], [-4.759, 8.453, 25.474]]}}], "notes_on_the_results": {"notes": ["in cells 1, 2 and 3 the two interfaces together are rich in the semiconductor's anions, as the search could choose among a face's endings and add atoms; a real contact with fewer to draw on could have another barrier", "at hole barriers under 0.23 eV the Fermi level is inside r²SCAN's own valence band, whose holes may hold the barrier up", "the search could add or remove atoms at the chemical potentials given, as if from a reservoir, and the interface energy includes what that gained; had the two crystals been their only source, with pure elements left over, the same cells would give 1.19 J/m², or less if those elements reacted in turn"]}, "run_times": ["structure search with the learned potential PET-MAD, 3 runs (137 to 205 atoms): 1,025 to 1,069 s each on 16 vCPUs (AMD EPYC, Intel Xeon).", "r²SCAN relaxation in our DFT code, 3 runs (137 to 205 atoms): 171 to 366 s each on 16 vCPUs (AMD EPYC).", "r²SCAN single point in our DFT code (137 atoms): 811 s on 16 vCPUs (AMD EPYC).", "r²SCAN single point in our DFT code, 2 runs (196 to 205 atoms): 147 to 182 s each on 60 vCPUs (AMD EPYC)."]}